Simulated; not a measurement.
{"formula": "Ba2Zn4Ga3Sn", "space_group": "P-4m2", "property": "optical response and colour of a metal", "method": {"name": "r²SCAN", "program": "dft", "known_error": "In our tests on 21 metals, its reflectance near 633 nm missed the measured one by 4 percentage points in the median, but by 19 to 28 in copper, TiN and AuAl₂, and in an earlier test by 38 in VN."}, "notes": ["The spectrum is that of independent particles, without local fields or spin–orbit coupling. The free electrons' damping isn't calculated, but taken as 0.1 eV. The transitions between bands are smeared by 0.1 eV, and their lifetimes, which would smooth peaks and dips, are left out.", "A reflectance is a flat surface's at normal incidence, and the colour is that of its mirror reflection in daylight. They and ε are means over polarisations. The film is free-standing and has that mean ε, and the sunlight is AM1.5G. The sphere is far smaller than the wavelength, and a value for a range is a mean over photon energy. The dip is the lowest clear local minimum from 390 to 750 nm, and its place is only rough.", "The lowest plasmon is taken as the first energy at which ε₁ rises through zero with an ε₂ under 2, or under 5 if that zero is sharp. The strongest peak of energy loss can lie far higher. Over 8 eV ε₁ often grazes zero, so the plasmon can be many eV wide, and another zero could have counted. Its energy hasn't been tested against measurement."], "values": {"unscreened_plasma_energy_of_free_electrons_eV": 4.95, "least_unscreened_plasma_energy_over_polarisations_eV": 3.7, "polarisation_of_plasmon_and_onset": "across c", "lowest_plasmon_eV": 11.35, "interband_onset_eV": null, "reflectance_percent": {"450 nm": 55, "550 nm": 53, "633 nm": 53, "650 nm": 53}, "permittivity_at_633_nm": {"ε1": -0.34, "ε2": 18}, "dip_in_reflectance": {"wavelength_nm": 700, "reflectance_percent": 52}, "interband_ε2": {"0.5 eV": 47, "0.75 eV": 29, "1 eV": 20, "1.25 eV": 16, "1.5 eV": 18, "2 eV": 18, "3 eV": 15, "5 eV": 5.2}, "plasmonic_quality_−ε1/ε2_at_633_nm": 0.02, "colour_CIELAB": {"L*": 78, "a*": 0, "b*": -2, "C*": 2}, "sunlight_absorbed_by_an_opaque_piece_percent": 39, "daylight_through_a_10_nm_film_percent": 24, "width_of_hyperbolic_range_eV": 0.0, "absorption_of_a_small_sphere_in_water_um2_per_um3": {"400 to 700 nm": 15, "700 to 1350 nm": 7.1}, "mean_interband_ε2_from_800_to_2500_nm": 24}, "structure": {"cell": {"a": 4.535, "c": 11.074}, "sites": [["Ba", "2g", 0, 0.5, 0.2422], ["Zn", "1a", 0, 0, 0], ["Zn", "1b", 0.5, 0.5, 0], ["Zn", "2g", 0, 0.5, 0.6415], ["Ga", "1c", 0.5, 0.5, 0.5], ["Ga", "2g", 0, 0.5, 0.8786], ["Sn", "1d", 0, 0, 0.5]], "relaxed_in": "r²SCAN", "starting_structure": "a calculated one from the Alexandria database"}, "ground_state": {"method": "r²SCAN", "program": "dft", "energy_above_hull_meV_per_atom": 63, "magnetic_order": "none"}, "notes_on_the_results": {"notes": ["The free electrons' plasma energy is 4.95 eV (5.5 across c and 3.7 along c). The plasmon is given for light polarised across c, where the crystal conducts best. With the transitions between bands, the lowest plasmon lies at 11.35 eV, where that polarisation's ε₁ rises through zero and ε₂, with the free electrons' part, is 0.54.", "For light polarised across c, the ε₂ of the transitions between bands is already over 1 at 0.3 eV, the lowest energy that is looked at, so no onset is given. A clear window, in which it stays under 1 just above the plasmon, is looked for only where the plasmon lies under 5 eV.", "At 633 nm, by axis, ε is −2.5 + 19i across c and 3.9 + 17i along c. Depending on the polarisation, it reflects 55% across c and 47% along c, a contrast of 8 points.", "The absorption of a small sphere of it in water has no strong, clear peak between 0.5 and 5 eV, but rises to 103 μm² per μm³ by 5 eV. The sphere's plasmon needs ε₁ near −3.5 and a small ε₂.", "From 1.55 eV to 2.69 eV, ε₁ is negative for one polarisation and positive for another, and that is the widest of several such stretches. But to count as hyperbolic it has to be larger in size than ε₂ in both, and no such range is 0.05 eV wide. Within that stretch it comes nearest at 1.69 eV, where ε is −4.2 + 19i across c and 2.8 + 13i along c."]}, "run_times": {"this_property": ["r²SCAN single point with independent-particle optics (10 atoms, 256 k-points, 128-point k-mesh for the optics, 137 bands, k·p interpolation between the k-points): 2.1 min on 4 vCPUs (AMD EPYC)."]}}